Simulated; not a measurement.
{"formula": "Sr2Au6AlSi", "space_group": "R-3m", "property": "Bader charges", "method": {"name": "r²SCAN, with Bader's analysis of the density", "program": "our DFT code", "known_error": "In our tests on over 100 crystals, our DFT code's and VASP's mean charges of an element differed by 0.01 e in the median, and by about 0.3 e at most, in perchlorates, where our DFT code's match a calculation with all the electrons."}, "notes": ["A Bader charge is not an oxidation state: in a salt it's usually smaller, and in an alloy it also counts how the atoms share the space.", "Our own script averages the atoms' charges, and gives any maximum of the density on a bond between two like atoms of a non-metal or metalloid to those atoms.", "Electrons between the atoms, as in an electride, count as an atom's unless the density has a maximum there.", "The values leave out spin–orbit coupling."], "structure": {"cell": {"a": 6.751, "c": 17.265}, "sites": [["Sr", "6c", 0, 0, 0.2852], ["Au", "18h", 0.1427, 0.8573, 0.1099], ["Al", "3a", 0, 0, 0], ["Si", "3b", 0, 0, 0.5]], "relaxed_in": "r²SCAN", "starting_structure": "a calculated one from the Alexandria database"}, "values": {"mean_charges_e": {"Sr": 1.5, "Au": -1.02, "Al": 1.98, "Si": 1.15}, "mean_basin_volumes_Å3": {"Sr": 20.5, "Au": 28.1, "Al": 6.6, "Si": 10.8}}, "ground_state": {"method": "r²SCAN", "program": "our DFT code", "energy_above_hull_meV_per_atom": 72, "magnetic_order": "none"}, "run_times": {"this_property": ["Our DFT code, r²SCAN single point with Bader charges (10 atoms, 432 k-points): 32 s on 4 vCPUs (AMD EPYC)."]}}